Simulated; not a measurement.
{"material": "amorphous Zr₀.₇Y₀.₃O₁.₈₅ on GaN", "family": "amorphous insulators on GaN and silicon carbide", "design": {"channel": "GaN", "host": "Zr", "guest": "Y", "share": 0.3, "nitrogen": 0}, "what": "one cell of amorphous Zr₀.₇Y₀.₃O₁.₈₅", "formula": "Y10Zr24O63", "method": "Quenched from the melt with the learned potential PET-MAD, which also gave the vibrations, and relaxed with its cell in r²SCAN (our DFT code). The gap with vibrations is from one snapshot, so its difference from the gap at rest is noisy. A gap is at Γ. It passes over one filled level for every 20 anions, and up to as many empty ones that are spread over fewer than ten atoms. The optical permittivity is from r²SCAN in VASP.", "check_against_measurements": {"summary": "Barriers for holes were compared with 18 photoemission values from three groups, mostly of simple oxides on GaN. A change of insulator within one group's values was 0.63 eV off, against 1.03 eV for predicting no change, but among the metal oxides alone it was hardly better than predicting no change. Barriers for electrons failed the same check (1.6 eV off, no better than no change), and oxynitrides, the interface's own dipole and the other properties are unchecked.", "properties": {"barrier for holes": {"bar": "missed, with an error in a change of 0.63 eV, where 0.5 was allowed and predicting no change gives 1.03", "least_change_taken_as_resolved": "0.65 eV"}}, "failed": {"barrier for electrons": "an error in a change of 1.63 eV, against a bar of 0.50 and 1.60 for predicting no change"}}, "known_limit": "Against 12 measured cases on GaN and SiC, ten of this method's conduction edges were within about 0.8 eV, as often high as low. MgO's was about 3 eV too low, and that of an oxide of Al and Ti 1.5 eV too high. So a change in the barrier for electrons between insulators was no better than predicting none.", "caveats": ["By our own rule, a cell is partly crystallised if its cations' strongest Bragg peak is over half a perfect crystal's. Glassy ones have 0.15 to 0.4 of it, and some lie between.", "The hybrid's gaps of these glasses can miss those of real films by about 2 eV either way. Silica's is 9.9 eV against a measured 8.9 (Afanas'ev and Stesmans, 2000), and MgO's barriers on GaN are 2.3 eV for holes and 0.1 for electrons, against a measured 1.2 and 2.8 (Supardan and colleagues, 2019)."], "quench_ps": 13.8, "partly_crystallised": false, "density_g_cm3": 5.32, "optical_permittivity_zz": 4.431, "gap_ev": {"r2scan": 4.151, "hse06": 5.217, "dielectric_dependent_pbe0": 5.752, "dielectric_dependent_pbe0_with_vibrations": 5.609}, "cations": {"Y": {"anions_around": 6.8, "median_bond_angstrom": 2.313}, "Zr": {"anions_around": 6.583, "median_bond_angstrom": 2.129}}, "largest_force_left_ev_angstrom": 0.041, "structure_from_learned_potential": {"lattice_angstrom": [[10.936, 0.0, 0.0], [0.0, 10.936, 0.0], [0.0, 0.0, 10.936]], "sites_fractional": [["Y", 0.3153, 0.4465, 0.7512], ["O", 0.3654, 0.4491, 0.5638], ["O", 0.971, 0.6951, 0.7483], ["O", 0.8875, 0.3729, 0.5846], ["Zr", 0.1512, 0.2629, 0.9392], ["Zr", 0.1262, 0.7339, 0.6385], ["Zr", 0.5992, 0.0714, 0.4447], ["Zr", 0.826, 0.8025, 0.9125], ["O", 0.887, 0.4836, 0.8036], ["O", 0.388, 0.621, 0.1385], ["O", 0.0744, 0.4578, 0.2696], ["Zr", 0.7882, 0.8777, 0.2455], ["O", 0.8573, 0.9357, 0.7774], ["O", 0.9096, 0.2667, 0.322], ["O", 0.2467, 0.907, 0.4201], ["Zr", 0.8573, 0.5718, 0.6348], ["Zr", 0.6224, 0.7514, 0.4675], ["O", 0.1829, 0.3121, 0.121], ["Y", 0.5503, 0.9367, 0.0134], ["O", 0.1751, 0.5795, 0.0304], ["O", 0.8532, 0.2162, 0.7603], ["O", 0.7565, 0.7345, 0.612], ["O", 0.9383, 0.6544, 0.9939], ["O", 0.8113, 0.2254, 0.0899], ["Zr", 0.2663, 0.4758, 0.1778], ["Y", 0.5062, 0.2514, 0.9201], ["O", 0.2724, 0.6898, 0.5384], ["O", 0.6353, 0.8562, 0.8333], ["Zr", 0.2898, 0.7368, 0.9975], ["Y", 0.031, 0.6454, 0.1807], ["Y", 0.026, 0.2434, 0.6555], ["O", 0.2467, 0.0949, 0.0157], ["O", 0.2323, 0.9009, 0.6862], ["O", 0.7174, 0.0498, 0.6029], ["Y", 0.3415, 0.7853, 0.2776], ["Y", 0.3329, 0.1854, 0.2017], ["O", 0.7319, 0.8696, 0.0657], ["Zr", 0.8617, 0.924, 0.5946], ["O", 0.4836, 0.4793, 0.8424], ["O", 0.1926, 0.8809, 0.9308], ["Zr", 0.8014, 0.4918, 0.9846], ["O", 0.0556, 0.5748, 0.551], ["O", 0.4398, 0.0195, 0.8528], ["O", 0.164, 0.8044, 0.1581], ["O", 0.5783, 0.2222, 0.7394], ["Zr", 0.1044, 0.9763, 0.0939], ["Zr", 0.7225, 0.5717, 0.2729], ["O", 0.0149, 0.8394, 0.5216], ["O", 0.1728, 0.0737, 0.2572], ["O", 0.8613, 0.4736, 0.1678], ["O", 0.4509, 0.6967, 0.9214], ["O", 0.9952, 0.399, 0.9889], ["Zr", 0.6603, 0.2233, 0.1869], ["O", 0.0244, 0.1563, 0.0456], ["Zr", 0.9585, 0.4102, 0.4161], ["Zr", 0.9763, 0.3076, 0.1562], ["O", 0.1243, 0.3882, 0.7919], ["O", 0.7331, 0.6407, 0.883], ["O", 0.2266, 0.6178, 0.3081], ["O", 0.317, 0.2608, 0.8482], ["O", 0.4762, 0.0266, 0.5977], ["O", 0.6507, 0.2521, 0.4979], ["O", 0.8673, 0.7135, 0.2525], ["O", 0.692, 0.0613, 0.2757], ["O", 0.6507, 0.3826, 0.985], ["Zr", 0.258, 0.0217, 0.8361], ["O", 0.2077, 0.6307, 0.7913], ["Y", 0.8678, 0.1037, 0.9236], ["Y", 0.5104, 0.3823, 0.4257], ["O", 0.6356, 0.3883, 0.2639], ["Zr", 0.0803, 0.9865, 0.3989], ["O", 0.4902, 0.8816, 0.4052], ["Zr", 0.5119, 0.532, 0.0214], ["O", 0.9538, 0.9244, 0.0002], ["O", 0.3268, 0.3906, 0.3291], ["O", 0.5833, 0.5774, 0.4144], ["Zr", 0.6057, 0.0262, 0.7498], ["O", 0.6468, 0.7524, 0.2797], ["O", 0.389, 0.8651, 0.1033], ["Zr", 0.2231, 0.5087, 0.4623], ["O", 0.6844, 0.49, 0.6622], ["O", 0.6675, 0.5903, 0.0959], ["O", 0.5125, 0.1473, 0.0992], ["O", 0.4077, 0.3864, 0.0787], ["O", 0.7493, 0.8983, 0.4368], ["O", 0.986, 0.0728, 0.5354], ["Y", 0.5818, 0.6582, 0.7619], ["O", 0.9689, 0.9466, 0.2605], ["O", 0.4802, 0.1791, 0.3491], ["Zr", 0.0497, 0.5547, 0.8698], ["O", 0.1037, 0.1291, 0.8091], ["O", 0.1187, 0.3492, 0.5007], ["Zr", 0.3701, 0.8794, 0.559], ["O", 0.8332, 0.5478, 0.4331], ["O", 0.6656, 0.0866, 0.9167], ["Zr", 0.7212, 0.306, 0.6615], ["O", 0.5003, 0.7596, 0.6118]]}, "structure_after_r2scan": {"lattice_angstrom": [[10.603, -0.123, -0.286], [-0.123, 10.644, -0.749], [-0.286, -0.749, 11.365]], "sites_fractional": [["Y", 0.3303, 0.3606, 0.7035], ["O", 0.3677, 0.4459, 0.5433], ["O", 0.9599, 0.6577, 0.7579], ["O", 0.8855, 0.3713, 0.5967], ["Zr", 0.1625, 0.2724, 0.9457], ["Zr", 0.1323, 0.7057, 0.6558], ["Zr", 0.556, 0.0986, 0.4701], ["Zr", 0.8173, 0.7945, 0.9204], ["O", 0.8619, 0.4517, 0.8154], ["O", 0.4078, 0.654, 0.1111], ["O", 0.0927, 0.4367, 0.3208], ["Zr", 0.7841, 0.8866, 0.2576], ["O", 0.8368, 0.9331, 0.7791], ["O", 0.9022, 0.2559, 0.3024], ["O", 0.2128, 0.9211, 0.4099], ["Zr", 0.8354, 0.5801, 0.6161], ["Zr", 0.6192, 0.7904, 0.471], ["O", 0.1945, 0.3425, 0.1247], ["Y", 0.5481, 0.9312, 0.0091], ["O", 0.1779, 0.5717, 0.0248], ["O", 0.8329, 0.1878, 0.7472], ["O", 0.7293, 0.736, 0.6202], ["O", 0.9296, 0.644, 0.9952], ["O", 0.8041, 0.2589, 0.0813], ["Zr", 0.3134, 0.5014, 0.1555], ["Y", 0.5181, 0.2267, 0.9317], ["O", 0.2723, 0.7017, 0.5304], ["O", 0.6419, 0.8374, 0.8437], ["Zr", 0.2769, 0.7399, 0.9825], ["Y", 0.0399, 0.6559, 0.1795], ["Y", 0.0076, 0.2239, 0.6682], ["O", 0.2607, 0.1187, 0.0155], ["O", 0.2138, 0.8961, 0.6868], ["O", 0.6767, 0.9911, 0.5816], ["Y", 0.3424, 0.8217, 0.2584], ["Y", 0.353, 0.2091, 0.2008], ["O", 0.7307, 0.8635, 0.0765], ["Zr", 0.8713, 0.9096, 0.6022], ["O", 0.4545, 0.4915, 0.8036], ["O", 0.1893, 0.8932, 0.9291], ["Zr", 0.8062, 0.4731, 0.9928], ["O", 0.1047, 0.5231, 0.5558], ["O", 0.4452, 0.0019, 0.8463], ["O", 0.1593, 0.8134, 0.1369], ["O", 0.5739, 0.1904, 0.7456], ["Zr", 0.1161, 0.9906, 0.0865], ["Zr", 0.7333, 0.5824, 0.2799], ["O", 0.9789, 0.7587, 0.5742], ["O", 0.1925, 0.0964, 0.2491], ["O", 0.896, 0.4879, 0.1705], ["O", 0.449, 0.7242, 0.9136], ["O", 0.9969, 0.3796, 0.9794], ["Zr", 0.7018, 0.2152, 0.2176], ["O", 0.0325, 0.1627, 0.0565], ["Zr", 0.9739, 0.3814, 0.4432], ["Zr", 0.9931, 0.3248, 0.1657], ["O", 0.1397, 0.377, 0.7881], ["O", 0.6916, 0.6249, 0.9051], ["O", 0.2372, 0.6373, 0.2843], ["O", 0.3182, 0.2215, 0.8343], ["O", 0.4, 0.0831, 0.5752], ["O", 0.6395, 0.2609, 0.5432], ["O", 0.8714, 0.7173, 0.253], ["O", 0.6886, 0.0577, 0.3117], ["O", 0.6521, 0.3796, 0.9041], ["Zr", 0.2589, 0.025, 0.8358], ["O", 0.1962, 0.6484, 0.8151], ["Y", 0.8769, 0.109, 0.9188], ["Y", 0.5448, 0.4066, 0.4476], ["O", 0.6647, 0.3848, 0.2891], ["Zr", 0.0864, 0.0561, 0.3903], ["O", 0.4713, 0.8988, 0.4134], ["Zr", 0.5272, 0.5575, 0.9758], ["O", 0.949, 0.9285, 0.9944], ["O", 0.3697, 0.4254, 0.3035], ["O", 0.5979, 0.6022, 0.422], ["Zr", 0.6173, 0.9952, 0.7511], ["O", 0.6347, 0.7583, 0.281], ["O", 0.3797, 0.9045, 0.1041], ["Zr", 0.2459, 0.5273, 0.4322], ["O", 0.6639, 0.4996, 0.6455], ["O", 0.6649, 0.5409, 0.1088], ["O", 0.5387, 0.1563, 0.1135], ["O", 0.424, 0.402, 0.0349], ["O", 0.7929, 0.8578, 0.4365], ["O", 0.9924, 0.0361, 0.5508], ["Y", 0.555, 0.667, 0.7365], ["O", 0.9653, 0.9755, 0.2623], ["O", 0.4742, 0.2026, 0.359], ["Zr", 0.0425, 0.5363, 0.8675], ["O", 0.0825, 0.1257, 0.825], ["O", 0.0964, 0.241, 0.4907], ["Zr", 0.3368, 0.904, 0.5524], ["O", 0.8517, 0.5342, 0.4367], ["O", 0.6726, 0.0761, 0.9223], ["Zr", 0.7111, 0.3255, 0.7197], ["O", 0.4971, 0.8284, 0.6304]]}, "run_times": ["r²SCAN and HSE06 on the channel's crystal in our DFT code (4 atoms): 11 s on 16 vCPUs (Intel Xeon).", "melt, quench and vibrations of the glass with PET-MAD, 6 runs (97 atoms): 1,928 to 1,986 s each on 4 vCPUs (AMD EPYC).", "r²SCAN relaxation of the glass in our DFT code, 6 runs (97 atoms): 87 to 364 s each on 16 vCPUs (AMD EPYC, Intel Xeon).", "levels of the glass in our DFT code, once with HSE06 and twice with dielectric-dependent PBE0, 6 runs (97 atoms): 186 to 723 s each on 16 vCPUs (AMD EPYC, Intel Xeon).", "melt and quench of the insulator on the channel with PET-MAD, 10 runs (291 atoms): 1,089 to 2,167 s each on 16 vCPUs (AMD EPYC).", "r²SCAN relaxation of the stack in our DFT code, 10 runs (381 atoms): 472 to 1,121 s each on 16 vCPUs (Intel Xeon)."]}